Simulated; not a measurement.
{"material": "amorphous Zr₀.₆Ta₀.₄O₂.₂ on GaP", "family": "amorphous insulators on silicon, germanium and other cubic channels", "design": {"channel": "GaP", "host": "Zr", "guest": "Ta", "share": 0.4, "nitrogen": 0}, "what": "one cell of amorphous Zr₀.₆Ta₀.₄O₂.₂", "formula": "Ta12Zr18O66", "method": "Quenched from the melt with the learned potential PET-MAD, which also gave the vibrations, and relaxed with its cell in r²SCAN (our DFT code). The gap with vibrations is from one snapshot, so its difference from the gap at rest is noisy. A gap is at Γ. It passes over one filled level for every 20 anions, and up to as many empty ones that are spread over fewer than ten atoms. The optical permittivity is from r²SCAN in VASP.", "check_against_measurements": {"summary": "This method failed its check, against internal photoemission from one group on 12 channels and photoemission from seven groups on silicon. Between channels, a change in the insulator's conduction edge over the channel's valence edge was 0.68 eV off (root mean square), where 0.5 was allowed and predicting no change gives 0.70. A change of insulator was 0.69 eV off for electrons, against 0.64, and 0.87 for holes, against 0.92. Without silica, both were about twice as far off as predicting no change. Against internal photoemission, the conduction edges of insulators other than silica lay 0.5 eV too low on silicon, on average, and 0.5 eV too high on germanium. Barriers for holes were 0.7 eV too high on average, and Al₂O₃'s and HfO₂'s on silicon 0.9 to 2.3 eV too high. Nine of the alloy channels weren't compared, SiGe among them. The channel's gap, which the barrier for electrons subtracts, is unchecked, as are the density, the permittivity and the bonds.", "properties": {}}, "caveats": ["By our own rule, a cell is partly crystallised if its cations' strongest Bragg peak is over half a perfect crystal's. Glassy ones have 0.15 to 0.4 of it, and some lie between.", "The hybrid's gaps of these glasses can miss those of real films by about 2 eV either way. Silica's is 9.9 eV against a measured 8.9 (Afanas'ev and Stesmans, 2000)."], "quench_ps": 13.8, "partly_crystallised": false, "density_g_cm3": 5.432, "optical_permittivity_zz": 3.809, "gap_ev": {"r2scan": 4.101, "hse06": 5.165, "dielectric_dependent_pbe0": 6.051, "dielectric_dependent_pbe0_with_vibrations": 5.785}, "cations": {"Ta": {"anions_around": 5.333, "median_bond_angstrom": 1.952}, "Zr": {"anions_around": 5.778, "median_bond_angstrom": 2.095}}, "largest_force_left_ev_angstrom": 0.05, "structure_from_learned_potential": {"lattice_angstrom": [[11.422, 0.0, 0.0], [0.0, 11.422, 0.0], [0.0, 0.0, 11.422]], "sites_fractional": [["Zr", 0.0116, 0.2142, 0.7208], ["Ta", 0.8112, 0.3272, 0.8763], ["O", 0.6238, 0.9774, 0.1964], ["Ta", 0.0886, 0.913, 0.1221], ["O", 0.8055, 0.4643, 0.1997], ["O", 0.1823, 0.7822, 0.1066], ["O", 0.3617, 0.8545, 0.9418], ["Zr", 0.9451, 0.9497, 0.6296], ["O", 0.108, 0.7582, 0.4225], ["O", 0.8832, 0.334, 0.7281], ["O", 0.0184, 0.8072, 0.6849], ["O", 0.6861, 0.4487, 0.7957], ["Ta", 0.7422, 0.6107, 0.7584], ["O", 0.6599, 0.7506, 0.7662], ["O", 0.921, 0.2017, 0.9154], ["O", 0.7463, 0.6272, 0.9343], ["O", 0.7545, 0.7245, 0.1367], ["O", 0.8997, 0.6325, 0.7606], ["O", 0.3323, 0.8118, 0.3543], ["O", 0.2468, 0.2006, 0.0962], ["Ta", 0.8985, 0.3271, 0.2706], ["O", 0.0156, 0.1936, 0.3138], ["Zr", 0.6576, 0.1449, 0.0968], ["O", 0.7031, 0.6156, 0.591], ["Zr", 0.2517, 0.4324, 0.8925], ["O", 0.1542, 0.4256, 0.0395], ["Zr", 0.8595, 0.5843, 0.0813], ["O", 0.8251, 0.2551, 0.408], ["O", 0.379, 0.111, 0.6554], ["O", 0.7546, 0.058, 0.8569], ["Ta", 0.908, 0.0169, 0.9335], ["Zr", 0.381, 0.6196, 0.3208], ["Zr", 0.0291, 0.6013, 0.373], ["Zr", 0.5568, 0.4441, 0.9249], ["O", 0.6125, 0.8668, 0.961], ["O", 0.3678, 0.8096, 0.6892], ["O", 0.0467, 0.0669, 0.0454], ["Zr", 0.6096, 0.7018, 0.0261], ["O", 0.2825, 0.5925, 0.9727], ["O", 0.3532, 0.5877, 0.4904], ["O", 0.6662, 0.2845, 0.9592], ["Zr", 0.0943, 0.246, 0.0255], ["Zr", 0.2773, 0.1809, 0.5311], ["Zr", 0.5159, 0.8694, 0.3245], ["O", 0.1106, 0.5299, 0.5265], ["O", 0.4019, 0.9858, 0.2164], ["O", 0.875, 0.4415, 0.9597], ["Ta", 0.6923, 0.9172, 0.786], ["O", 0.9039, 0.1282, 0.5944], ["O", 0.2113, 0.5878, 0.2664], ["O", 0.8635, 0.6561, 0.4062], ["O", 0.9886, 0.4328, 0.3529], ["O", 0.6683, 0.5025, 0.3752], ["Zr", 0.467, 0.9306, 0.055], ["Zr", 0.7835, 0.896, 0.2238], ["O", 0.4979, 0.7686, 0.1558], ["O", 0.7415, 0.2585, 0.1981], ["O", 0.0009, 0.0426, 0.7789], ["O", 0.8538, 0.8646, 0.8585], ["O", 0.9954, 0.6122, 0.1949], ["O", 0.9733, 0.3052, 0.1262], ["Ta", 0.4196, 0.9531, 0.6251], ["O", 0.2655, 0.9787, 0.5243], ["Zr", 0.3383, 0.7176, 0.8433], ["Zr", 0.6212, 0.4095, 0.23], ["O", 0.5028, 0.9429, 0.4854], ["O", 0.0043, 0.6398, 0.9762], ["O", 0.4071, 0.3653, 0.9097], ["O", 0.4964, 0.1003, 0.0334], ["O", 0.6973, 0.8173, 0.3571], ["O", 0.6041, 0.5073, 0.0807], ["O", 0.0292, 0.8829, 0.9564], ["O", 0.8293, 0.0165, 0.3427], ["O", 0.5279, 0.2537, 0.1961], ["O", 0.1654, 0.7339, 0.8331], ["Zr", 0.3756, 0.1616, 0.2023], ["Ta", 0.9228, 0.121, 0.4236], ["Ta", 0.006, 0.7513, 0.8429], ["O", 0.5034, 0.615, 0.8947], ["O", 0.3118, 0.3523, 0.5688], ["O", 0.4598, 0.4828, 0.2637], ["O", 0.5323, 0.6966, 0.3888], ["O", 0.2761, 0.5397, 0.7446], ["O", 0.0303, 0.9787, 0.474], ["O", 0.1351, 0.294, 0.8461], ["Ta", 0.1916, 0.8922, 0.4016], ["Ta", 0.257, 0.5026, 0.5835], ["O", 0.7722, 0.9209, 0.642], ["Ta", 0.6998, 0.6502, 0.4305], ["O", 0.3222, 0.1841, 0.3647], ["Zr", 0.1513, 0.6029, 0.0993], ["O", 0.8105, 0.0249, 0.0738], ["O", 0.1616, 0.9751, 0.2608], ["O", 0.1181, 0.2117, 0.5869], ["O", 0.9575, 0.8597, 0.1919], ["O", 0.5453, 0.9698, 0.7348]]}, "structure_after_r2scan": {"lattice_angstrom": [[11.51, 0.304, 0.034], [0.304, 11.297, 0.051], [0.034, 0.051, 11.457]], "sites_fractional": [["Zr", 0.0146, 0.21, 0.7216], ["Ta", 0.8105, 0.3277, 0.8763], ["O", 0.6271, 0.9887, 0.1935], ["Ta", 0.0838, 0.9078, 0.1278], ["O", 0.806, 0.4661, 0.1923], ["O", 0.1815, 0.7763, 0.106], ["O", 0.3666, 0.8637, 0.9484], ["Zr", 0.9427, 0.9407, 0.6432], ["O", 0.1166, 0.7476, 0.4168], ["O", 0.8838, 0.3328, 0.7285], ["O", 0.0276, 0.7919, 0.6804], ["O", 0.6879, 0.4539, 0.7994], ["Ta", 0.7505, 0.611, 0.756], ["O", 0.67, 0.7572, 0.7635], ["O", 0.9225, 0.1972, 0.9162], ["O", 0.7547, 0.6293, 0.932], ["O", 0.7618, 0.7283, 0.1297], ["O", 0.9062, 0.6279, 0.7581], ["O", 0.3329, 0.8116, 0.3521], ["O", 0.2488, 0.1947, 0.0934], ["Ta", 0.8962, 0.3245, 0.272], ["O", 0.0078, 0.1796, 0.3194], ["Zr", 0.6583, 0.1511, 0.1007], ["O", 0.7087, 0.6141, 0.5903], ["Zr", 0.2483, 0.4258, 0.8891], ["O", 0.158, 0.4183, 0.0396], ["Zr", 0.8677, 0.5819, 0.0766], ["O", 0.8206, 0.2573, 0.4116], ["O", 0.3693, 0.1107, 0.6542], ["O", 0.7556, 0.0614, 0.8534], ["Ta", 0.9067, 0.0155, 0.9314], ["Zr", 0.3706, 0.622, 0.3416], ["Zr", 0.026, 0.5994, 0.3685], ["Zr", 0.5527, 0.4492, 0.9226], ["O", 0.6185, 0.8762, 0.9541], ["O", 0.3679, 0.8115, 0.6972], ["O", 0.0564, 0.0564, 0.0362], ["Zr", 0.6157, 0.7075, 0.0204], ["O", 0.2846, 0.5858, 0.9684], ["O", 0.3453, 0.5926, 0.5102], ["O", 0.6682, 0.2902, 0.9614], ["Zr", 0.0958, 0.2392, 0.0238], ["Zr", 0.2725, 0.183, 0.5264], ["Zr", 0.5102, 0.8684, 0.3222], ["O", 0.1014, 0.5222, 0.5199], ["O", 0.4046, 0.9932, 0.2146], ["O", 0.8792, 0.435, 0.9592], ["Ta", 0.6905, 0.9255, 0.778], ["O", 0.9076, 0.1233, 0.6003], ["O", 0.2159, 0.577, 0.2666], ["O", 0.8619, 0.6593, 0.3999], ["O", 0.983, 0.4304, 0.3494], ["O", 0.6778, 0.5012, 0.3735], ["Zr", 0.4743, 0.9429, 0.0519], ["Zr", 0.7831, 0.8944, 0.2253], ["O", 0.5131, 0.7825, 0.1503], ["O", 0.743, 0.2606, 0.2013], ["O", 0.0112, 0.0358, 0.7827], ["O", 0.8667, 0.8721, 0.8283], ["O", 0.0008, 0.6075, 0.1887], ["O", 0.9774, 0.2976, 0.131], ["Ta", 0.4147, 0.9511, 0.6233], ["O", 0.2652, 0.978, 0.5202], ["Zr", 0.3361, 0.7278, 0.8548], ["Zr", 0.6203, 0.4178, 0.2279], ["O", 0.4997, 0.9379, 0.4857], ["O", 0.0148, 0.626, 0.9665], ["O", 0.4109, 0.3686, 0.8971], ["O", 0.4992, 0.1137, 0.0337], ["O", 0.6891, 0.8146, 0.3507], ["O", 0.5979, 0.515, 0.0774], ["O", 0.9965, 0.865, 0.9785], ["O", 0.8213, 0.0116, 0.3507], ["O", 0.5288, 0.2638, 0.1943], ["O", 0.1657, 0.7608, 0.8499], ["Zr", 0.3791, 0.1715, 0.201], ["Ta", 0.912, 0.1148, 0.4292], ["Ta", 0.0066, 0.7472, 0.844], ["O", 0.5061, 0.6263, 0.8922], ["O", 0.3082, 0.3506, 0.5733], ["O", 0.4635, 0.4911, 0.2751], ["O", 0.5305, 0.6933, 0.39], ["O", 0.2428, 0.5385, 0.7473], ["O", 0.0306, 0.9682, 0.4808], ["O", 0.1344, 0.2871, 0.8466], ["Ta", 0.1811, 0.8917, 0.4064], ["Ta", 0.243, 0.5012, 0.5879], ["O", 0.7677, 0.9303, 0.6331], ["Ta", 0.699, 0.6491, 0.4299], ["O", 0.3224, 0.1931, 0.3616], ["Zr", 0.1588, 0.594, 0.1005], ["O", 0.8155, 0.0259, 0.0735], ["O", 0.1584, 0.9709, 0.2635], ["O", 0.1142, 0.2155, 0.5841], ["O", 0.9596, 0.8589, 0.2105], ["O", 0.5427, 0.9744, 0.7287]]}, "run_times": ["r²SCAN and HSE06 on the channel's crystal in our DFT code (8 atoms): 15 s on 16 vCPUs (AMD EPYC).", "melt, quench and vibrations of the glass with PET-MAD, 6 runs (96 atoms): 2,016 to 2,925 s each on 4 vCPUs (AMD EPYC).", "r²SCAN relaxation of the glass in our DFT code, 6 runs (96 atoms): 234 to 653 s each on 16 vCPUs (AMD EPYC, Intel Xeon).", "levels of the glass in our DFT code, once with HSE06 and twice with dielectric-dependent PBE0, 6 runs (96 atoms): 194 to 673 s each on 16 vCPUs (AMD EPYC, Intel Xeon).", "melt and quench of the insulator on the channel with PET-MAD, 10 runs (212 atoms): 837 to 1,239 s each on 16 vCPUs (AMD EPYC).", "r²SCAN relaxation of the stack in our DFT code, 10 runs (212 atoms): 173 to 340 s each on 16 vCPUs (AMD EPYC, Intel Xeon)."]}